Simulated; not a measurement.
{"formula": "LuNi2B2C", "space_group": "I4/mmm", "property": "sound speeds, the Debye temperature, and rough estimates of the thermal conductivity", "method": {"name": "Christoffel's equation for sound, starting from the crystal as relaxed in PBE+D3", "program": "dft", "run_in": "PBE+D3", "by_quantity": ["Debye temperature, longitudinal speed of sound, transverse speed of sound: PBE+D3, from the elastic constants"], "in_general": "The elastic constants, from strained cells in the ground state's own method, give the speeds and the Debye temperature. Cahill's model gives the conductivity of a glass, and Slack's formula a rough one for the crystal, with no scattering calculated and the anharmonicity guessed from Poisson's ratio. In our test on 51 measured crystals, with r²SCAN's elastic constants, Slack's was typically off by a factor of 2.6, either way. The ground state's own program gives the stresses. Our own scripts fit the elastic constants to them, and apply the published formulas."}, "values": {"longitudinal_sound_speed_of_a_polycrystal_in_km/s": 5.93, "shear_sound_speed_of_a_polycrystal_in_km/s": 3.0, "Debye_mean_of_the_sound_speeds_in_km/s": 3.31, "highest_sound_speed_in_any_direction_in_km/s": 6.65, "lowest_sound_speed_in_any_direction_in_km/s": 2.59, "acoustic_impedance_of_a_polycrystal_in_MRayl": 51.8, "Debye_temperature_from_the_elastic_constants_in_K": 453, "least_lattice_thermal_conductivity_at_300_K_by_Cahill's_model_in_W/(m_K)": 1.18, "lattice_thermal_conductivity_at_300_K_by_Slack's_formula_in_W/(m_K)": null}, "structure": {"cell": {"a": 3.438, "c": 10.473}, "sites": [["Lu", "2a", 0, 0, 0], ["Ni", "4d", 0, 0.5, 0.25], ["B", "4e", 0, 0, 0.3583], ["C", "2b", 0, 0, 0.5]], "relaxed_in": "PBE+D3", "starting_structure": "a calculated one from the Materials Project"}, "notes_on_the_results": {"notes": ["Sound, from the elastic constants by the DFT code's PBE+D3: in a polycrystal 5.93 km/s lengthwise and 3.00 in shear, from a bulk modulus of 202 GPa, a shear modulus of 79.0 GPa and a density of 8.75 g/cm³. Its acoustic impedance is 51.8 MRayl.", "The three waves' speeds in km/s are 5.78, 4.20 and 2.59 along a; 6.10, 2.59 and 2.59 along c. Over all directions they range from 2.59 to 6.65.", "Debye temperature: 453 K, from a mean speed of 3.31 km/s, which is over the single crystal's directions and weights the slowest waves most.", "Cahill's model gives 1.18 W/(m K) at 300 K for the conductivity that its lattice would have as a glass, which is roughly the least that it could have.", "In PBE+D3 it is a metal, whose electrons carry and scatter heat, so Slack's estimate is left out."]}, "run_times": {"this_calculation": ["PBE+D3 relaxation in a fixed cell for the elastic constants, 4 runs (6 atoms, 20×20×20 k-mesh): from 34 s (4 steps) to 3.0 min (5 steps) on 16 vCPUs, summing to 8.2 min."]}}